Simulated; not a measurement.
{"formula": "Cu3Al14S24", "space_group": "Cm", "property": "magnetic moments under pressure", "method": {"name": "r²SCAN, from cells of slightly less and more volume with the shape and atoms relaxed, at 0 K", "program": "dft", "known_error": "In our tests of r²SCAN on three strongly magnetic metals, the net moment's fall with pressure was within 12% of the measured one in two of them, but three times too small in YFe₂, and in 29 crystals whose d ln m/d ln V was 1 or more, another meta-GGA found no magnetic order in half, and typically differed by a factor of two in the rest."}, "notes": ["The remaining notes are on the crystal's structure and ground state.", "r²SCAN can give a metal moments that are too large, or that the real one lacks, and can choose the wrong order."], "structure": {"cell": {"a": 12.093, "b": 7.053, "c": 17.252, "beta": 90.33}, "sites": [["Cu", "2a", 0, 0, 0], ["Cu", "2a", 0.3276, 0, 0.3386], ["Cu", "2a", 0.665, 0, 0.6762], ["Al", "2a", 0.1715, 0, 0.5501], ["Al", "2a", 0.3211, 0, 0.0858], ["Al", "2a", 0.337, 0, 0.7132], ["Al", "2a", 0.6561, 0, 0.0386], ["Al", "2a", 0.6607, 0, 0.4211], ["Al", "2a", 0.833, 0, 0.2147], ["Al", "2a", 0.9902, 0, 0.7554], ["Al", "2a", 0.9945, 0, 0.3732], ["Al", "4b", 0.0719, 0.2393, 0.2139], ["Al", "4b", 0.2489, 0.254, 0.8802], ["Al", "4b", 0.4096, 0.2393, 0.549], ["S", "2a", 0.1512, 0, 0.2929], ["S", "2a", 0.1747, 0, 0.7978], ["S", "2a", 0.3289, 0, 0.9572], ["S", "2a", 0.3296, 0, 0.4704], ["S", "2a", 0.4907, 0, 0.6264], ["S", "2a", 0.5014, 0, 0.1319], ["S", "2a", 0.659, 0, 0.2885], ["S", "2a", 0.6757, 0, 0.8024], ["S", "2a", 0.82, 0, 0.9627], ["S", "2a", 0.8393, 0, 0.4654], ["S", "2a", 0.9918, 0, 0.1352], ["S", "2a", 0.9971, 0, 0.6203], ["S", "4b", 0.0738, 0.2327, 0.4652], ["S", "4b", 0.089, 0.2574, 0.9598], ["S", "4b", 0.236, 0.2684, 0.1332], ["S", "4b", 0.2526, 0.2343, 0.6288], ["S", "4b", 0.4119, 0.2343, 0.7994], ["S", "4b", 0.4142, 0.2641, 0.2937]], "relaxed_in": "r²SCAN", "starting_structure": "a calculated one from the Materials Project"}, "values": {"log_moment_slope_with_log_volume": null, "hydrostatic_bulk_modulus_GPa": 89.9}, "ground_state": {"method": "r²SCAN", "program": "dft", "energy_above_hull_meV_per_atom": 56, "magnetic_order": "antiferromagnetic"}, "notes_on_the_results": {"notes": ["With 2% less and more volume (steps of 0.02 in ln V), and the shape and atoms relaxed, in the same magnetic order, the pressure changes by +1.88 and −1.72 GPa, which is a bulk modulus of 89.9 GPa. Each 1% of volume changes a by 0.34%, b by 0.30% and c by 0.35%, and the angles too.", "The moments are too weak for a slope, at 0.050 μB per atom. From the squeezed cell to the stretched one, the integral of the spin density's size is 0.048, 0.050 and 0.051 μB per atom.", "The remaining notes are on the crystal's structure and ground state.", "The ground state's Fermi level lies about 0.6 eV below a gap of about 1.5 eV, with 6 holes between them for every 82 atoms."]}, "run_times": {"this_property": ["r²SCAN relaxation in a fixed cell, 7 runs (82 atoms, 60 k-points, spin-polarised): from 5.7 min (4 steps) to 11 min (5 steps) on 16 vCPUs (AMD EPYC), summing to 58 min."]}}